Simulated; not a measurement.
{"formula": "Ca2ScRh5Si2", "space_group": "P4/mbm", "property": "Bader charges", "method": {"name": "r²SCAN, with Bader's analysis of the density", "program": "our DFT code", "known_error": "In our tests on over 100 crystals, our DFT code's and VASP's mean charges of an element differed by 0.01 e in the median, and by about 0.3 e at most, in perchlorates, where our DFT code's match a calculation with all the electrons."}, "notes": ["Sites are numbered by element in the order of the structure's list, and are given only where an element's atoms differ by 0.05 e or more.", "A Bader charge is not an oxidation state: in a salt it's usually smaller, and in an alloy it also counts how the atoms share the space.", "Our own script averages the atoms' charges, and gives any maximum of the density on a bond between two like atoms of a non-metal or metalloid to those atoms.", "Electrons between the atoms, as in an electride, count as an atom's unless the density has a maximum there."], "values": {"mean_charges_e": {"Ca": 1.35, "Sc": 1.58, "Rh": -1.17, "Si": 0.79}, "charges_of_unlike_sites_e": {"Rh1": -0.96, "Rh2": -1.23}, "mean_basin_volumes_Å3": {"Ca": 12.2, "Sc": 10.8, "Rh": 21.9, "Si": 10.6}}, "structure": {"cell": {"a": 10.07, "c": 3.269}, "sites": [["Ca", "4g", 0.1737, 0.6737, 0], ["Sc", "2a", 0, 0, 0], ["Rh", "2c", 0, 0.5, 0.5], ["Rh", "8j", 0.069, 0.2158, 0.5], ["Si", "4g", 0.375, 0.875, 0]], "relaxed_in": "r²SCAN", "starting_structure": "a calculated one from the Alexandria database"}, "ground_state": {"method": "r²SCAN", "program": "our DFT code", "energy_above_hull_meV_per_atom": 23, "magnetic_order": "none"}, "run_times": {"this_property": ["Our DFT code, r²SCAN single point with Bader charges (20 atoms, 256 k-points): 27 s on 16 vCPUs (Intel Xeon)."]}}